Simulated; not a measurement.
{"fragment": "NHNH", "formula": "H2N2", "face": "Rh(211)", "about": "Part of a network of reactions for the thermal atomic layer deposition of Rh on itself. The slab was cut from the crystal at rev-vdW-DF2's lattice (a = 3.811 Å), and is 8.4 Å thick, with its lowest 50% of atoms held. It has (111) terraces three atoms wide, between (100) steps. In rev-vdW-DF2's tests of this slab with Cl, CO and an adatom, a finer k-mesh than the energies' moved an energy of adsorption by up to 0.02 eV (1.3%), a wider cell (where the site was the same) by 0.006 eV (0.4%), and more held layers by 0.03 eV (1.7%), where the percentages are of those energies' mean size. The clean slab has no moment in rev-vdW-DF2, but r²SCAN+rVV10 has a magnetic state that is 2 meV an atom lower, which isn't used.", "method": "Plane-wave PAW DFT. rev-vdW-DF2 made the structures and vibrations, from starts that learned potentials proposed, and r²SCAN+rVV10, optB88-vdW and RPBE are single points on those structures. optB88-vdW is close kin to rev-vdW-DF2, so their agreement shows little, and RPBE has no dispersion, so it binds large fragments too weakly. A star marks what is adsorbed. Each fragment is alone in its cell on a clean face, where a film that grows is crowded and rough. Energies are electronic, with no zero-point energy unless they say so. The slab is Rh72, with its lowest 36 atoms held, in a cell of 1.07 nm² by 22.5 Å, with a dipole correction. Its k-mesh is 2×2 shifted for structures and 3×3 for energies, which are extrapolated from a Gaussian smearing of 0.2 eV. Each energy had a search for lower electronic states. rev-vdW-DF2's also tested for a magnet, and the other methods have spin only where it found one. Free molecules and solids were relaxed in rev-vdW-DF2 too, in cells and meshes of their own, and each method has one cutoff for them and the slab. Atoms count as bonded within 1.22 times the sum of their covalent radii plus 0.1 Å, and hollows of different stacking aren't told apart. Wavenumbers are with the slab held still, so by the reduced mass the stretch of a bond to one of its atoms is too low, by up to about half where that atom is much the lighter.", "search": "The learned potential PET-MAD relaxed 40 starts, which were made by docking it at random sites. It then tried 16 changes to the lowest. Another learned potential relaxed 96 more starts. DFT relaxed 2 of the proposed structures.", "known_errors": ["Against 9 binding energies of H, O and small molecules on Ru, Rh and Ir, derived from measurements, the mean absolute error was 0.33 eV (29% of the mean size) in rev-vdW-DF2, 0.49 (43%) in r²SCAN+rVV10, 0.33 (29%) in optB88-vdW and 0.29 (25%) in RPBE. In rev-vdW-DF2, all of them were too strong. RPBE's error is mostly that of NH₃ and two alkanes, which it binds too weakly or not at all. In rev-vdW-DF2, 7 differences between them of over 0.2 eV (0.61 on average) were 25% off, and 100% had the right sign. So rev-vdW-DF2 missed our pass mark (0.2 eV and 25%, with differences under 50% off and 85% right in sign). Trends between faces are barely tested. No measured case had a halogen, a precursor or a large ligand, or was on Mo or a compound.", "A random 75 early fragments were searched again, about three times as hard and from another seed. In rev-vdW-DF2 that found a state over 0.1 eV lower (3% of a mean formation energy) in 6 of them, by at most 0.8 eV. The larger ones among them had had about 50 to 65 starts on PET-MAD, where later ones have 112."], "adsorption_energy_eV": {"reaction": "NHNH(g) → NHNH*", "rev-vdW-DF2": -2.66, "r²SCAN+rVV10": -3.02, "optB88-vdW": -2.53, "RPBE": -1.52, "range": "1.50 eV, 62% of their mean size (0.49 eV without RPBE)", "signs": "agree"}, "formation_energy_eV": {"reaction": "2 NH3(g) → NHNH* + 2 H2(g)", "rev-vdW-DF2": 0.59, "r²SCAN+rVV10": 0.56, "optB88-vdW": 0.64, "RPBE": 1.73, "range": "1.17 eV, 133% of their mean size (0.08 eV without RPBE)", "signs": "agree"}, "desorption": {"about": "Whole, by detailed balance with an ideal gas, assuming that every collision sticks with no barrier, on 15 sites a nm². It may react sooner. The adsorbate's atoms vibrate harmonically on a rigid slab, with imaginary modes and those under 50 cm⁻¹ raised to that, which understates the entropy of what is loosely bound.", "°C": [200, 300, 400], "rev-vdW-DF2_zero_point_change_on_adsorbing_eV": 0.09, "free_energy_of_adsorption_at_10_Pa_eV": {"rev-vdW-DF2": [-1.3, -1.02, -0.75], "r²SCAN+rVV10": [-1.66, -1.38, -1.11], "optB88-vdW": [-1.17, -0.9, -0.63], "RPBE": [-0.15, 0.12, 0.39]}, "log10_rate_constant_per_s": {"rev-vdW-DF2": [-9.6, -4.9, -1.6], "r²SCAN+rVV10": [-13.5, -8.0, -4.3], "optB88-vdW": [-8.3, -3.8, -0.6], "RPBE": [2.5, 5.2, 7.0], "range": [16.0, 13.2, 11.3], "range_without_RPBE": [5.2, 4.2, 3.7]}}, "in_rev-vdW-DF2": {"bonded": "N to 2 Rh (×2)", "bonds_to_the_slab_Å": {"N1–Rh(s)": [2.06, 2.07], "N3–Rh(s)": [2.06, 2.07]}, "own_bonds_Å": {"N1–H2": 1.03, "N1–N3": 1.4, "N3–H4": 1.03}, "bader_charge_e": -0.42, "bader_charges_e": {"N1": -0.6, "H2": 0.39, "N3": -0.6, "H4": 0.39}, "work_function_eV": {"clean": 5.15, "with_it": 4.66}, "d_band_centre_of_the_bonded_atoms_when_clean_eV": -1.73, "largest_move_of_a_slab_atom_Å": 0.11, "wavenumbers_cm-1": "278 348 414 446 517 673 711 936 1192 1334 3298 3315", "poses_and_their_eV_above_it_on_the_structures_mesh": [["N to 2 Rh (×2)", 0.0], ["N to 2 Rh (×2)", 0.36]], "structure_Å": "N1 0.00 0.00 0.62; H2 0.63 0.16 1.42; N3 -1.09 0.89 0.62; H4 -1.06 1.54 1.42; Rh(s) 0.81 -0.02 -1.28; Rh(s) -0.66 -1.85 0.02; Rh(s) -1.27 1.68 -1.28; Rh(s) -2.77 -0.13 0.02"}, "run_times": ["a search for a fragment's poses with the learned potential PET-MAD (76 atoms): 127 s on 16 vCPUs (Intel Xeon).", "relaxations with a learned potential, and not DFT (76 atoms): 12 s on one shared H100.", "rev-vdW-DF2 relaxation of a slab, 3 runs (72 to 76 atoms): 34 to 191 s each on 16 vCPUs (AMD EPYC).", "rev-vdW-DF2 single point on a slab, with a search for lower electronic states, 3 runs (72 to 76 atoms): 15 to 686 s each on 16 vCPUs (AMD EPYC, Intel Xeon).", "r²SCAN+rVV10 single point on a slab, with a search for lower electronic states, 2 runs (72 to 76 atoms): 139 to 186 s each on 16 vCPUs (AMD EPYC).", "optB88-vdW single point on a slab, with a search for lower electronic states, 2 runs (72 to 76 atoms): 33 to 48 s each on 16 vCPUs (AMD EPYC).", "RPBE single point on a slab, with a search for lower electronic states, 2 runs (72 to 76 atoms): 35 to 38 s each on 16 vCPUs (AMD EPYC).", "rev-vdW-DF2 force constants of an adsorbate by finite differences in the DFT code (76 atoms): 670 s on 16 vCPUs (Intel Xeon)."]}